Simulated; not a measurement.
{"formula": "Sr2YInS5", "space_group": "Cmc2_1", "property": "surface energy and band edges", "of": {"face": "(0 0 1)", "terminations": ["Sr, with S at 0.36 Å beneath it as cut", "S, with Sr at 0.47 Å beneath it as cut"]}, "method": {"name": "r²SCAN on a slab", "program": "dft"}, "notes": ["The cut breaks 20.2 Sr–S (3.04 to 3.47 Å) bonds per nm², for the two new faces together.", "The slab's two sides differ, so its energy and stress are their means, and any pair of numbers is in the order of the terminations.", "The slab is bare and stoichiometric. A learned potential (PET-OMat) chose its cut.", "The remaining notes are on the crystal's structure and ground state.", "The gap in r²SCAN is typically 20 to 30% too narrow, by our tests."], "caution": "Some of these results are doubtful; see the notes after them.", "values": {"mean_surface_energy_J_per_m2": null, "ionisation_energy_eV": null, "electron_affinity_eV": null}, "structure": {"cell": {"a": 4.039, "b": 17.176, "c": 12.698}, "sites": [["Sr", "4a", 0, 0.1121, 0], ["Sr", "4a", 0, 0.1388, 0.3823], ["Y", "4a", 0, 0.2134, 0.6734], ["In", "4a", 0, 0.4722, 0.2364], ["S", "4a", 0, 0.052, 0.6291], ["S", "4a", 0, 0.2846, 0.0284], ["S", "4a", 0, 0.3162, 0.3161], ["S", "4a", 0, 0.3691, 0.6879], ["S", "4a", 0, 0.4918, 0.9191]], "relaxed_in": "r²SCAN", "starting_structure": "a calculated one from the Alexandria database", "slab": {"atoms": 36, "thickness_A": 25.4, "surface_cell": {"a": 4.04, "b": 8.82, "gamma": 76.8}}}, "ground_state": {"method": "r²SCAN", "program": "dft", "energy_above_hull_meV_per_atom": 14, "magnetic_order": "none"}, "notes_on_the_results": {"notes": ["As cut, the slab has an electric field inside, from a polar cut or from charge that passes between its sides, and it wasn't relaxed. Another termination of this face needn't have one. Such a field tilts a slab's levels, and makes its energy depend on its thickness. So its figures are unreliable, and none is given as a value."], "on_the_method": {"known_error": "None applies, since it gives no value."}}, "run_times": {"this_property": ["The learned potential PET-OMat, first guess at the structure, which DFT may not use (18 atoms): 9 s on 4 vCPUs (Intel Xeon).", "The learned potential PET-OMat, screening and relaxations of candidate slabs, 5 runs (at most 128 atoms): from 36 s (1 face) to 5.8 min (14 faces) on 16 vCPUs, summing to 12 min.", "r²SCAN relaxation in a fixed cell, 6 runs (cell with vacuum): from 29 s (36 atoms, 8 k-points, 7 steps) to 2.2 min (162 atoms, 2 k-points, 6 steps) on 16 vCPUs (AMD EPYC), summing to 6.8 min.", "r²SCAN single point, 7 runs: from 18 s (18 atoms, 48 k-points) to 64 s (36 atoms, 10 k-points, cell with vacuum) on 4 vCPUs (AMD EPYC), summing to 3.3 min.", "r²SCAN single point, 21 runs: from 16 s (108 atoms, 1 k-point, cell with vacuum) to 6.2 min (90 atoms, 42 k-points, cell with vacuum) on 16 vCPUs (AMD EPYC), summing to 37 min.", "r²SCAN single point (180 atoms, 21 k-points, cell with vacuum): 13 min on 32 vCPUs (Intel Xeon).", "r²SCAN single point with band energies, 3 runs (cell with vacuum): from 66 s (54 atoms, 10 k-points, bands at 21 k-points) to 9.4 min (162 atoms, 4 k-points, bands at 12 k-points) on 16 vCPUs (AMD EPYC), summing to 17 min.", "r²SCAN single point with band energies, 2 runs (18 atoms, bands at 1 k-point): 16 s (20 k-points) and 19 s (24 k-points) on 4 vCPUs (AMD EPYC).", "HSE06 single point, 4 runs: from 21 s (18 atoms, 24 k-points) to 92 s (108 atoms, 1 k-point, cell with vacuum) on 16 vCPUs (AMD EPYC), summing to 3.8 min.", "Together these used 28 vCPU-hours.", "These runs were for 8 cuts of its faces together."]}}